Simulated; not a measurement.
{"step": "Ti(N(CH3)2)3(NH3)(Cp)* → Ti(HN(CH3)2)(N(CH3)2)2(NH2)(Cp)*", "abbreviations": {"Cp": "cyclopentadienyl, C5H5"}, "face": "TiN(100)", "about": "Part of a network of reactions for the thermal atomic layer deposition of TiN on itself. The slab was cut from the crystal at rev-vdW-DF2's lattice (a = 4.230 Å), and is 6.4 Å thick, with its lowest 50% of atoms held and N and Ti outermost. In rev-vdW-DF2 it had the lowest surface energy of 6 endings with the film's own formula, of 6 low-index faces that aren't polar, each in its smallest cell. In rev-vdW-DF2's tests of this slab with Cl, CO and an adatom, a finer k-mesh than the energies' moved an energy of adsorption by up to 0.03 eV (1.4%), a wider cell (where the site was the same) by 0.010 eV (0.5%), and more held layers by 0.12 eV (6.2%), where the percentages are of those energies' mean size. Its low work function can bring the program's warning of density in the vacuum, but 7.5 Å more vacuum moved the energies of NH₃, NH₂ and Br by under 0.001 eV (0.1% of their binding). Vibrations are taken on a rigid slab, so by the reduced mass the stretch of a bond to one of its N, other than H's, can be a quarter or more too low.", "method": "Plane-wave PAW DFT in our DFT code. rev-vdW-DF2 made the structures and vibrations, from starts that learned potentials proposed, and r²SCAN+rVV10, optB88-vdW and RPBE are single points on those structures. optB88-vdW is close kin to rev-vdW-DF2, so their agreement shows little, and RPBE has no dispersion, so it binds large fragments too weakly. A star marks what is adsorbed. Each fragment is alone in its cell on a clean face, where a film that grows is crowded and rough. Energies are electronic, with no zero-point energy unless they say so. The slab is Ti60N60, with its lowest 60 atoms held, in a cell of 1.34 nm² by 27.5 Å, with a dipole correction. Its k-mesh is 2×2 shifted for structures and 2×2 shifted for energies, which are extrapolated from a Gaussian smearing of 0.2 eV. Each energy had a search for lower electronic states. rev-vdW-DF2's also tested for a magnet, and the other methods have spin only where it found one. Reactants and products are each at their lowest found, and apart, from runs that aren't among those timed here.", "search": "The learned potential PET-MAD began 36 scans and 80 guesses with the bonds half made, and refined the lowest.", "known_errors": ["Against 9 binding energies of H, O and small molecules on Ru, Rh and Ir, derived from measurements, the mean absolute error was 0.33 eV (29% of the mean size) in rev-vdW-DF2, 0.49 (43%) in r²SCAN+rVV10, 0.33 (29%) in optB88-vdW and 0.29 (25%) in RPBE. In rev-vdW-DF2, all of them were too strong. RPBE's error is mostly that of NH₃ and two alkanes, which it binds too weakly or not at all. In rev-vdW-DF2, 7 differences between them of over 0.2 eV (0.61 on average) were 25% off, and 100% had the right sign. So rev-vdW-DF2 missed our pass mark (0.2 eV and 25%, with differences under 50% off and 85% right in sign). Trends between faces are barely tested. No measured case had a halogen, a precursor or a large ligand, or was on Mo or a compound.", "In all 26 whole reactions that were checked against tabulated enthalpies (of metal halides, carbonyls and RuO₄), all four methods put the way from the gaseous precursor to the film too far uphill, by a mean 1.6 to 1.9 eV a molecule (47% to 57% of the mean size). Their spread doesn't show this error, and how it's shared among the steps is unknown.", "A random 162 steps were searched again on PET-MAD alone, about three times as hard and from another seed. In rev-vdW-DF2 its top was over 0.1 eV lower (about 14% of a typical barrier) in 24, and that much higher in 11. Only 10 of the lower ones were converged saddles that lead to the products, and those were at most 0.5 eV lower.", "As a test of the program alone, VASP made r²SCAN+rVV10 single points on the same structures for 1099 steps of smaller fragments without spin. Its barriers differed from our DFT code's by a mean 0.004 eV (0.6% of their mean size), and by at most 0.03."], "outcome": "Its barrier is unknown, which doesn't show that the step is slow. The search with the potential found no path from these reactants to these products.", "reaction_energy_eV": {"rev-vdW-DF2": 0.25, "r²SCAN+rVV10": 0.03, "optB88-vdW": 0.2, "RPBE": -0.17, "range": "0.42 eV, 258% of their mean size (0.22 eV without RPBE)", "signs": "differ, but only by RPBE's"}, "run_times": ["a search for a fragment's poses with the learned potential PET-MAD (162 atoms): 2,398 s on 16 vCPUs (AMD EPYC).", "a search for a step's saddles with the learned potential PET-MAD (162 atoms): 7,008 s on 16 vCPUs (AMD EPYC)."]}